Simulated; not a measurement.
{"formula": "Ba3Mg3Sn8", "space_group": "Immm", "property": "plasma frequency and Fermi velocity", "method": {"name": "r²SCAN", "program": "The DFT code and BoltzTraP2 26.3.1", "known_error": "In our tests on 28 metals, its plasma frequencies missed the measured ones by 13% in the median and were mostly too high, most of all in the magnets Fe and FeSn, at 1.7 and 2.6 times the measured."}, "notes": ["BoltzTraP2 interpolated the bands from 639 irreducible k-points. The sums over the Fermi surface are at 300 K, without spin–orbit coupling. The plasma frequency is Drude's, unscreened. All electrons are taken to have one mean free path λ, which isn't calculated. Correlations that make electrons heavier are left out.", "The remaining notes are on the crystal's structure and ground state.", "r²SCAN puts grey tin, the reference for Sn, about 0.1 eV per atom too far below white tin, the metal (against the real difference in Mehl et al., arXiv:2010.07168). So a metal's formation energy can be about 0.1 eV too high for each Sn atom, as our fit to measured intermetallics also finds, with a wide scatter. That changes its energy above the hull only where elemental Sn is a competing phase."], "caution": "The crystal's structure or ground state is in some doubt; see the notes after the results.", "structure": {"cell": {"a": 4.582, "b": 10.5, "c": 18.708}, "sites": [["Ba", "2a", 0, 0, 0], ["Ba", "4i", 0, 0, 0.2672], ["Mg", "2d", 0.5, 0, 0.5], ["Mg", "4h", 0, 0.1955, 0.5], ["Sn", "8l", 0, 0.3166, 0.1223], ["Sn", "8l", 0, 0.3545, 0.366]], "relaxed_in": "r²SCAN", "starting_structure": "a calculated one from the Alexandria database"}, "values": {"plasma_frequency_eV": 3.21, "rms_fermi_velocity_1e5_m_per_s": 5.91, "resistivity_times_mean_free_path_1e-16_ohm_m2": 29.8, "lowest_plasma_frequency_eV": 2.15, "highest_plasma_frequency_eV": 3.82, "resistivity_times_mean_free_path_along_best_axis_1e-16_ohm_m2": 20.7, "resistivity_times_mean_free_path_along_worst_axis_1e-16_ohm_m2": 60.6}, "ground_state": {"method": "r²SCAN", "program": "dft", "energy_above_hull_meV_per_atom": 115, "magnetic_order": "none"}, "notes_on_the_results": {"notes": ["The plasma frequency is 3.82 eV along a, 3.43 along b and 2.15 along c, with a root mean square of 3.21. On their own k-mesh, these sums have 0.36 states per eV and atom at the Fermi level.", "The resistivity times λ is 20.7 × 10⁻¹⁶ Ω m² along a, 27.9 along b and 60.6 along c, with a harmonic mean of 29.8.", "The remaining notes are on the crystal's structure and ground state.", "The crystal's relaxation moved far from the starting structure."]}, "run_times": {"this_property": ["r²SCAN single point with band energies, 7 runs (14 atoms, 120 k-points): from 11 s (bands at 98 k-points) to 59 s (bands at 639 k-points) on 16 vCPUs, summing to 3.8 min.", "BoltzTraP2, band interpolation and Boltzmann transport, 4 runs (14 atoms, 7 bands): from 4 s (42 irreducible k-points) to 6 s (639 irreducible k-points) on 4 vCPUs (AMD EPYC), summing to 18 s.", "Together these used 62 vCPU-minutes."]}}